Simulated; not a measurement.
{"formula": "C9H6EuN3O7", "space_group": "P-1", "property": "band gap", "method": {"name": "HSE06, without phonons or spin–orbit coupling", "program": "dft", "known_error": "We have no test on trivalent europium, whose empty 4f level may set the gap, and in our tests on three chalcogenides of divalent europium, whose gaps start from 4f levels, HSE06 was 1 to 1.5 eV narrower than the measured gap."}, "notes": ["HSE06's band edges were sought on its k-mesh, at points where the ground state's bands lie at or near their edges, and where its own levels pointed to a narrower gap. So a place that symmetry doesn't fix is usually taken from those bands, and is only rough.", "HSE06 with spin–orbit coupling isn't set up here for magnets.", "Spin–orbit coupling, which is left out, splits a partly filled f shell, and may change this gap markedly.", "Coordinates of k are in the reciprocal axes of the conventional cell.", "The remaining notes are on the crystal's structure and ground state.", "r²SCAN puts Eu's filled 4f levels too high, which narrows the gap of a compound of divalent Eu or closes it, and its volume can be 5% too small. It also binds trivalent Eu too weakly, by about 0.6 eV for each Eu atom beyond its usual error, in our test against measurement.", "r²SCAN+rVV10 can choose the wrong magnetic order, or give one to a crystal that really has none."], "caution": "The crystal's structure or ground state is in some doubt; see the notes after the results.", "structure": {"cell": {"a": 7.02, "b": 7.93, "c": 10.137, "alpha": 92.49, "beta": 100.06, "gamma": 103.52}, "sites": [["Eu", "2i", 0.214, 0.2104, 0.0804], ["C", "2i", 0.0587, 0.8794, 0.2378], ["C", "2i", 0.093, 0.5507, 0.9741], ["C", "2i", 0.1507, 0.7491, 0.4884], ["C", "2i", 0.166, 0.9999, 0.3534], ["C", "2i", 0.2097, 0.9358, 0.4785], ["C", "2i", 0.3026, 0.0536, 0.5904], ["C", "2i", 0.3075, 0.281, 0.4428], ["C", "2i", 0.3503, 0.2292, 0.5726], ["C", "2i", 0.4957, 0.0424, 0.9326], ["O", "2i", 0.013, 0.9399, 0.123], ["O", "2i", 0.0752, 0.6806, 0.9118], ["O", "2i", 0.1818, 0.6767, 0.5945], ["O", "2i", 0.2478, 0.4945, 0.9989], ["O", "2i", 0.4062, 0.1614, 0.9173], ["O", "2i", 0.4215, 0.0174, 0.1523], ["O", "2i", 0.4663, 0.6008, 0.8001], ["N", "2i", -0.0059, 0.2886, 0.7511], ["N", "2i", 0.0543, 0.6542, 0.3712], ["N", "2i", 0.2179, 0.1706, 0.3352], ["H", "2i", -0.0105, 0.5246, 0.3763], ["H", "2i", 0.3365, 0.0072, 0.6884], ["H", "2i", 0.3465, 0.4177, 0.4245], ["H", "2i", 0.3759, 0.6526, 0.74], ["H", "2i", 0.3904, 0.5523, 0.8685], ["H", "2i", 0.4175, 0.3252, 0.6577]], "relaxed_in": "r²SCAN+rVV10", "starting_structure": "a measured one from the Crystallography Open Database"}, "values": {"band_gap_eV": 1.94, "gap_type": "direct", "valence_top_at": "near k = (0.22, 0.12, −0.26)", "conduction_bottom_at": "near k = (0.22, 0.12, −0.26)", "least_direct_gap_eV": 1.94, "band_gap_with_spin_orbit_eV": null}, "ground_state": {"method": "r²SCAN+rVV10", "program": "dft", "energy_above_hull_meV_per_atom": 178, "band_gap_eV": 0.25, "magnetic_order": "ferromagnetic", "kind_of_order_is_decided_in_this_method": false}, "notes_on_the_results": {"notes": ["Both edges belong to the majority spin.", "The valence bands are as high at the zone-boundary point k = (0.5, 0, −0.5), to within 0.01 eV.", "The conduction bands are as low at Γ, to within 0.01 eV.", "The remaining notes are on the crystal's structure and ground state.", "Its Eu has a moment of about 6 μB, which marks it as trivalent, or nearly so. The real trivalent ion has no moment in its ground state, since its orbital moment, which is left out here, cancels its spin. r²SCAN+rVV10 also puts its one empty majority-spin 4f level at or just above the Fermi level, which closes any real gap or makes it far too narrow.", "The magnetic order is undecided, since the lowest states are too close to rank with confidence."]}, "run_times": {"this_property": ["HSE06 single point with band energies (52 atoms, 18 k-points, bands at 9 k-points, spin-polarised): 2.4 min on 32 vCPUs (AMD EPYC)."]}}